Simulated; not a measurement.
{"title": "Hf dissolved in ScAl", "series": ["Guests in ScAl, on the Al site", "Guests in ScAl, on the Sc site", "Hf in intermetallic compounds, on a host atom's site"], "method": "Plane-wave PAW DFT in our DFT code, in a neutral periodic cell of the ideal crystal, of fixed size, at 0 K, with no zero-point energy or spin–orbit coupling. The learned potential PET-OMat-S 1.0 proposed starting structures, and gives none of the values. r²SCAN relaxed them with quicker settings: a 2×2×2 k-mesh, a smearing of 0.2 eV, coarser grids, larger cores for a host's late metals, and plane waves that fade out around 390 eV. r²SCAN's energies are single points at those structures, on a 5×5×5 mesh (interpolated from a coarser one) with that cutoff at 390 eV and a search for lower electronic and magnetic states, and are extrapolated from a smearing of 0.1 eV to none. PBEsol, RPBE and optB86b-vdW gave single points on the coarse mesh, with spin only where r²SCAN has moments and with those structures stretched to each one's own lattice, and take r²SCAN's correction for the mesh.", "definitions": "A solution energy is that of putting one guest atom in the crystal, and is positive where that costs energy. The guest comes from hexagonal close-packed Hf. A removed host atom goes to a reservoir at either of two limits. Each is where the host meets that pure element (hexagonal close-packed Sc; face-centred cubic Al) or, if that comes first, where the other element's vacancies cost nothing. Each method has its own limits, which are named as in r²SCAN. These are outer bounds, which ignore antisites, the host's other compounds and any that the guest would form. A relaxation volume is by how much the defect would swell a free crystal, from the cell's pressure. The strain energy is roughly what that swelling would take off the solution energy, and hasn't been taken off. A route's highest saddle includes the making of any vacancy, and so is its activation energy in equilibrium, along its easiest direction. Routes and sites that aren't listed aren't compared, and may be lower.", "known_errors": "These solution energies haven't been checked against measurements. In compounds, activation energies were on average 51% off the measured ones, and 9 of 10 were too high. That misses our mark for the values. In tests, a final mesh 1.6 times as dense moved 9 solution energies by 0.03 eV on average (0.9% of their size, and 0.06 eV at most). Cells of twice the size moved 15 solution energies by 0.05 eV on average (1.4% of their size, and 0.19 eV at most). VASP in our DFT code's place moved 9 solution energies by 0.01 eV on average (0.3% of their size, and 0.03 eV at most).", "doubts": ["Some of these results are doubtful; see the notes after them."], "host": {"name": "ScAl", "structure": "CsCl type", "space_group": "Pm-3m (221)", "r²SCAN lattice constants, Å": [3.371, 3.371, 3.371], "r²SCAN bulk modulus, GPa": 81, "supercell": "108 sites, at least 14.3 Å from their images", "formation energy, eV per atom": {"r²SCAN": -0.49, "PBEsol": -0.47, "RPBE": -0.43, "optB86b-vdW": -0.48}, "r²SCAN mean Bader charges, e": {"Sc": 1.28, "Al": -1.28}, "r²SCAN chemical potentials, in eV from the pure elements'": {"Sc-rich": {"Sc": 0.0, "Al": -0.98}, "Al-rich": {"Sc": -0.98, "Al": 0.0}}}, "sites": {"on the Sc site": {"solution energy, eV": {"against pure Sc": {"r²SCAN": 0.5, "PBEsol": 0.49, "RPBE": 0.47, "optB86b-vdW": 0.53}, "Sc-rich": {"r²SCAN": 0.5, "PBEsol": 0.49, "RPBE": 0.47, "optB86b-vdW": 0.53}, "Al-rich": {"r²SCAN": -0.48, "PBEsol": -0.44, "RPBE": -0.4, "optB86b-vdW": -0.42}}, "agreement": "r²SCAN, PBEsol, RPBE and optB86b-vdW put its value against pure Sc from 0.47 to 0.53 eV, a spread of 12% of r²SCAN's value.", "in r²SCAN": {"guest's nearest atoms' distances, Å": {"Al": [2.91, 2.91, 2.91, 2.91, 2.91, 2.91, 2.91, 2.91], "Sc": [3.35, 3.36, 3.36, 3.36, 3.36, 3.36]}, "guest's Bader charge, e": 0.58, "guest's Bader volume, Å³": 19.7, "guest's moment, μB": 0.0, "relaxation volume, Å³": -1.9, "those distances in the perfect crystal, Å": {"Al": [2.92, 2.92, 2.92, 2.92, 2.92, 2.92, 2.92, 2.92], "Sc": [3.37, 3.37, 3.37, 3.37, 3.37, 3.37]}, "guest's distance from the site, Å": 0.0, "largest move of a host atom, Å": 0.02, "strain energy of the fixed cell, eV": 0.0, "atoms around the guest (x y z from it, Å)": "Al -1.68 -1.68 -1.68; Al -1.68 1.68 -1.68; Al -1.68 -1.68 1.68; Al -1.68 1.68 1.68; Al 1.68 -1.68 -1.68; Al 1.68 -1.68 1.68; Al 1.68 1.68 -1.68; Al 1.68 1.68 1.68; Sc 3.35 0.00 0.00; Sc 0.00 -3.36 0.00; Sc 0.00 3.36 0.00; Sc -3.36 0.00 0.00; Sc 0.00 0.00 3.36; Sc 0.00 0.00 -3.36"}}, "on the Al site": {"solution energy, eV": {"against pure Al": {"r²SCAN": 0.85, "PBEsol": 0.9, "RPBE": 0.76, "optB86b-vdW": 0.86}, "Sc-rich": {"r²SCAN": -0.13, "PBEsol": -0.04, "RPBE": -0.11, "optB86b-vdW": -0.09}, "Al-rich": {"r²SCAN": 0.85, "PBEsol": 0.9, "RPBE": 0.76, "optB86b-vdW": 0.86}}, "agreement": "r²SCAN, PBEsol, RPBE and optB86b-vdW put its value against pure Al from 0.76 to 0.90 eV, a spread of 16% of r²SCAN's value.", "in r²SCAN": {"guest's nearest atoms' distances, Å": {"Sc": [2.98, 2.98, 2.98, 2.98, 2.98, 2.98, 2.98, 2.98], "Al": [3.23, 3.23, 3.23, 3.23, 3.23, 3.23]}, "guest's Bader charge, e": -0.19, "guest's Bader volume, Å³": 23.2, "guest's moment, μB": 0.74, "relaxation volume, Å³": 12.3, "those distances in the perfect crystal, Å": {"Sc": [2.92, 2.92, 2.92, 2.92, 2.92, 2.92, 2.92, 2.92], "Al": [3.37, 3.37, 3.37, 3.37, 3.37, 3.37]}, "guest's distance from the site, Å": 0.0, "largest move of a host atom, Å": 0.14, "strain energy of the fixed cell, eV": 0.02, "atoms around the guest (x y z from it, Å)": "Sc -1.72 -1.72 -1.72; Sc -1.72 1.72 1.72; Sc -1.72 -1.72 1.72; Sc -1.72 1.72 -1.72; Sc 1.72 -1.72 -1.71; Sc 1.72 1.72 -1.72; Sc 1.73 -1.72 1.72; Sc 1.72 1.72 1.72; Al 0.00 0.00 -3.23; Al 0.00 0.00 3.23; Al 0.00 -3.23 0.00; Al -3.23 0.00 0.00; Al 3.23 0.00 0.00; Al 0.00 3.23 0.00"}}}, "compared": {"Sc-rich": {"lowest of these sites": {"r²SCAN": "Al site", "PBEsol": "Al site", "RPBE": "Al site", "optB86b-vdW": "Al site"}, "each route's highest saddle over the guest on its lowest site, eV": {"by Sc vacancies": {"r²SCAN": 3.54, "PBEsol": 3.59, "RPBE": 3.04, "optB86b-vdW": 3.4}}}, "Al-rich": {"lowest of these sites": {"r²SCAN": "Sc site", "PBEsol": "Sc site", "RPBE": "Sc site", "optB86b-vdW": "Sc site"}, "each route's highest saddle over the guest on its lowest site, eV": {"by Sc vacancies": {"r²SCAN": 1.93, "PBEsol": 2.13, "RPBE": 1.6, "optB86b-vdW": 1.83}}}}, "notes_on_the_results": {"doubts": ["The route by Sc vacancies has doubts, which its own record lists."]}, "run_times": ["r²SCAN relaxation of the perfect supercell, in our DFT code (108 atoms): 83 s on 16 vCPUs (AMD EPYC).", "r²SCAN single points at the full cutoff, on the fine mesh with a search for lower electronic states, and on the coarse mesh, in our DFT code, 3 runs (108 atoms): 26 to 54 s each on one H100.", "single points in PBEsol, RPBE, optB86b-vdW, in our DFT code, 3 runs (108 atoms): 10 to 24 s each on one H100.", "relaxations of a reference crystal or molecule in each functional, in our DFT code, 8 runs (1 to 2 atoms): 5 to 22 s each on 8 vCPUs (AMD EPYC, Intel Xeon).", "a search for single sites' forms with the learned potential PET-OMat-S 1.0, which only proposes structures, 2 runs (108 atoms): 38 to 40 s each on 4 vCPUs (Intel Xeon).", "r²SCAN relaxations of one site, in our DFT code, 2 runs (108 atoms): 72 to 84 s each on 8 vCPUs (AMD EPYC 9755)."]}